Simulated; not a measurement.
{"formula": "Ag2InGaO4", "space_group": "P-3m1", "property": "point defect", "of": {"defect": "Ag vacancy"}, "method": {"name": "r²SCAN supercell at one k-point, searched from several starting structures in PBEsol, corrected for its size, and set against HSE06's band edges", "program": "VASP 6.6.1, with our DFT code for the band edges and the permittivity, and pydefect 0.10.1 for the correction", "known_error": "This sort of defect wasn't checked systematically, but donors' levels deeper than 0.1 eV were 0.4 eV from measured ones on average, and anion vacancies' 0.6 eV; formation energies were 0.5 eV off for Schottky and Frenkel pairs, nearly all in halides, and a like calculation of neutral oxygen vacancies was 0.8 eV off."}, "notes": ["Charges from +1 to −1 were calculated, in a supercell of 96 atoms whose images lie 10.8 Å apart. There, at one mean-value k-point, away from Γ, VASP relaxed ten defect structures with PBEsol, and then, with r²SCAN, the best at each charge that the defect held. A relaxation stops, often at its first step in the second functional, once it is predicted to gain under 4 meV more in the first or 8 meV in the second, and that gain is counted. One that runs out of steps may have up to 50 meV left. The size correction (after Kumagai and Oba) uses a static permittivity of 7.8 to 11.2 by axis.", "The remaining notes are on the crystal's structure and ground state.", "r²SCAN puts Cu's and Ag's filled d levels too high, so such a compound's gap is typically 0.8 to 1.5 eV too narrow, and can close."], "caution": "Some of these results are doubtful; see the notes after them.", "values": {"host_band_gap_eV": 1.75, "stable_charges": [0, -1], "transition_levels": [{"charges": "0/-1", "above_valence_band_eV": 0.11, "below_conduction_band_eV": 1.64, "kind": "probably a shallow acceptor"}], "formation_energy_with_fermi_level_at_valence_band_top_eV": {"0": 2.28, "-1": 2.39}, "formation_energy_with_fermi_level_in_mid_gap_eV": 1.52, "growth_for_these_energies": {"chemical_potentials_from_elements_at_0_K_eV": {"Ag": 0.0}, "in_equilibrium_with": ["the phases into which the crystal would decompose, in its place", "elemental Ag", "solid AgInO₂ from the Materials Project", "solid In₂O₃ from the Materials Project"]}, "unpaired_electrons": {"0": 1, "-1": 0}}, "structure": {"cell": {"a": 3.129, "c": 12.581}, "sites": [["Ag", "2d", "1/3", "2/3", 0.2575], ["In", "1a", 0, 0, 0], ["Ga", "1b", 0, 0, 0.5], ["O", "2d", "1/3", "2/3", 0.0915], ["O", "2d", "1/3", "2/3", 0.4242]], "relaxed_in": "r²SCAN", "starting_structure": "a calculated one from the Open Quantum Materials Database"}, "ground_state": {"method": "r²SCAN", "program": "our DFT code", "energy_above_hull_meV_per_atom": 49, "magnetic_order": "none"}, "notes_on_the_results": {"notes": ["Aligned by the mean electrostatic potential, HSE06's valence-band top lies 0.67 eV below r²SCAN's, and its conduction-band bottom 0.24 eV above r²SCAN's, whose gap is 0.84 eV with the supercell's settings. Unless it is said below, a deep level stays put while those edges move, so its depth changes by that edge's shift.", "At a charge of 0 the hole has a wide orbital made of the band's own states, so that hole's energy is counted from the valence-band top, and moves with it from r²SCAN to HSE06.", "At a charge of −1, its 2 nearest O (at first 2.09 Å away) move by under 0.05 Å on average. At a charge of 0, with one unpaired electron, its 2 nearest O (at first 2.09 Å away) move about 0.05 Å outwards.", "By these energies the crystal can't form from O₂ at 1000 K and 1 bar (−1.10 eV for O), so, of the growths that its competing phases allow, the one that needs the least of that gas is taken, whether or not it is the best. These energies put the crystal 49 meV per atom above its competing phases of other formulas, so it is taken as level with them, which narrows the chemical potentials' range or fixes them.", "With the Fermi level at the valence-band top, the formation energy is 4.08 eV at a charge of +1. By these runs that charge is never stable, and in a larger cell the defect may not keep it.", "The level (0/−1) is probably shallow, since nearly all of its depth is the correction for the cell's size."]}, "run_times": {"this_property": ["Our DFT code, r²SCAN single point (8 atoms, 144 k-points): 5 s on 4 vCPUs (Intel Xeon 6975P-C).", "Our DFT code, HSE06 single point with band energies (8 atoms, 225 k-points, bands at 2 k-points): 49 s on 16 vCPUs (AMD EPYC).", "Our DFT code, r²SCAN single point with band energies (8 atoms, 225 k-points, bands at 4 k-points): 5 s on 4 vCPUs (Intel Xeon).", "Our DFT code, r²SCAN DFPT Γ-point phonons, permittivity and Born charges with their ground state (8 atoms, 225 k-points, further k-points of its own for the field's response): 2.6 min on 4 vCPUs (Intel Xeon Platinum 8488C).", "pydefect, finite-size charge corrections, 12 runs: 2 to 3 s each on 4 vCPUs (AMD EPYC), summing to 28 s.", "Its runs, timed or not, include those on the perfect crystal, and any on an element, but not those behind its hull of competing phases."]}}